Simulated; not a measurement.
{"formula": "Y4Ge3", "space_group": "I-43d", "property": "band gap", "method": {"name": "HSE06, without phonons or spin–orbit coupling", "program": "dft", "known_error": "In our tests HSE06 closed several narrow gaps, of up to 0.3 eV, and an optical one of 0.75 eV. A zero can also be false where the real crystal has a lower symmetry."}, "structure": {"cell": {"a": 8.847}, "sites": [["Y", "16c", 0.0648, 0.0648, 0.0648], ["Ge", "12a", 0.375, 0, 0.25]], "relaxed_in": "r²SCAN", "starting_structure": "a calculated one from the Alexandria database"}, "values": {"band_gap_eV": 0.0}, "ground_state": {"method": "r²SCAN", "program": "dft", "energy_above_hull_meV_per_atom": 0, "band_gap_eV": 0.0, "magnetic_order": "none"}, "notes_on_the_results": {"notes": ["The valence and conduction bands overlap, by at least 0.35 eV."]}, "run_times": {"this_property": ["HSE06 single point with band energies (14 atoms, 4×4×4 k-mesh, bands at 3 k-points): 80 s on 16 vCPUs (AMD EPYC)."]}}